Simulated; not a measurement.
{"formula": "Bi2TeS5", "space_group": "Cmcm", "property": "Bader charges", "method": {"name": "r²SCAN+rVV10, with Bader's analysis of the density", "program": "our DFT code", "known_error": "In our tests on over 100 crystals, our DFT code's and VASP's mean charges of an element differed by 0.01 e in the median, and by about 0.3 e at most, in perchlorates, where our DFT code's match a calculation with all the electrons."}, "notes": ["Sites are numbered by element in the order of the structure's list, and are given only where an element's atoms differ by 0.05 e or more.", "A Bader charge is not an oxidation state: in a salt it's usually smaller, and in an alloy it also counts how the atoms share the space.", "Our own script averages the atoms' charges, and gives any maximum of the density on a bond between two like atoms of a non-metal or metalloid to those atoms.", "The values leave out spin–orbit coupling.", "The remaining notes are on the crystal's structure and ground state.", "The ground state's two gaps alone don't show whether spin–orbit coupling has inverted the bands.", "Without spin–orbit coupling, the gap in r²SCAN+rVV10 of a compound of Pb, Bi or Po can be far wider than the real one, as it is in PbTe and Bi₂Te₃."], "structure": {"cell": {"a": 5.502, "b": 13.951, "c": 12.69}, "sites": [["Bi", "8f", 0, 0.1678, 0.0675], ["Te", "4c", 0, 0.8341, 0.25], ["S", "4c", 0, 0.2904, 0.25], ["S", "8f", 0, 0.0522, 0.6133], ["S", "8f", 0, 0.3144, 0.5579]], "relaxed_in": "r²SCAN+rVV10", "starting_structure": "a calculated one from the Alexandria database"}, "values": {"mean_charges_e": {"Bi": 1.4, "Te": 1.25, "S": -0.81}, "charges_of_unlike_sites_e": {"S1": -0.78, "S2": -0.74, "S3": -0.89}, "mean_basin_volumes_Å3": {"Bi": 23.7, "Te": 22.5, "S": 31.3}}, "ground_state": {"method": "r²SCAN+rVV10", "program": "our DFT code", "energy_above_hull_meV_per_atom": 122, "magnetic_order": "none"}, "notes_on_the_results": {"notes": ["The basins leave out 7% of the cell, where the density is under 0.001 electrons per bohr³."]}, "run_times": {"this_property": ["Our DFT code, r²SCAN+rVV10 single point with Bader charges (16 atoms, 80 k-points): 18 s on 16 vCPUs (AMD EPYC)."]}}